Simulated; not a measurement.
{"formula": "EuMg5Bi2Sb2", "space_group": "P-3m1", "property": "Mössbauer parameters", "of": {"nucleus": "121Sb"}, "method": {"name": "r²SCAN+rVV10", "program": "dft", "known_error": "In our tests its isomer shifts missed 16 measured ones by 0.5 mm/s on average, and its quadrupole couplings missed 83 measured ones of various elements, three of them Sb's, by 10% in the median."}, "notes": ["The parameters are for atoms at rest. Velocities are for the γ ray of 37.13 keV. The coupling is eQVzz, for the ground level's tabulated quadrupole moment Q of −543 mb (Stone, IAEA, INDC(NDS)-0833, 2021).", "The hyperfine field rests on the calculated magnetic order, leaves out its orbital and dipolar parts, and isn't given as a value. At Sb in Pd₂MnSb it was 15% too large (Phys. Rev. C 13, OSTI 7362589).", "The isomer shift is against InSb, from the density at the nucleus by a straight line that is fitted to the measured shifts of 16 sites. In our tests that line put InSb itself at +0.47 mm/s, and not at zero. How well it ranks similar crystals hasn't been tested.", "Spin–orbit coupling is left out, which can move the gradients at and beside Eu, Bi and Sb. In our tests it moved some heavy elements' by next to nothing, and Bi's in Bi₂Se₃ by over half.", "The gradients are those of the magnetic state, whose order, uneven filling of the orbitals or slight distortion can give a site a gradient or an asymmetry that the structure's symmetry forbids.", "The remaining notes are on the crystal's structure and ground state.", "r²SCAN can make the volume of a compound of divalent Eu 5% too small."], "caution": "The crystal's structure or ground state is in some doubt; see the notes after the results.", "structure": {"cell": {"a": 4.664, "c": 15.036}, "sites": [["Eu", "1a", 0, 0, 0], ["Mg", "1b", 0, 0, 0.5], ["Mg", "2d", "1/3", "2/3", 0.1907], ["Mg", "2d", "1/3", "2/3", 0.6795], ["Bi", "2d", "1/3", "2/3", 0.3907], ["Sb", "2d", "1/3", "2/3", 0.8718]], "relaxed_in": "r²SCAN+rVV10", "starting_structure": "a calculated one, made by putting other elements into a structure from the Materials Project or the Crystallography Open Database and relaxing it with the learned potential PET-OMat"}, "values": {"sites": {"Sb": {"isomer_shift_mm_per_s": 1.52, "quadrupole_coupling_mm_per_s": -0.31, "Vzz_1e21_V_per_m2": 0.7, "asymmetry": 0, "Vzz_axis": "along c (towards a neighbouring Mg)", "contact_hyperfine_field_T": null}}}, "ground_state": {"method": "r²SCAN+rVV10", "program": "dft", "energy_above_hull_meV_per_atom": 0, "magnetic_order": "ferromagnetic", "kind_of_order_is_decided_in_this_method": false}, "notes_on_the_results": {"notes": ["At Sb the calculation gives a contact hyperfine field of −13.0 T, counted as positive along the crystal's net spin moment.", "By Löwdin's projections, Sb's valence shell holds 1.64 s and 4.59 p electrons, of which the p orbital along the axis of Vzz holds 1.53 electrons, and the two across it 1.53 each on average. These counts move charge from anions to cations, so they compare only between sites with like neighbours, and to about 0.03 electron. In our tests an imbalance of under 0.2 electron followed the gradient poorly. In a few test crystals an s electron was worth about −19 mm/s of shift, and a p electron +1.", "The remaining notes are on the crystal's structure and ground state.", "The magnetic order is undecided, since the lowest states are too close to rank with confidence.", "r²SCAN puts europium's filled 4f states too high, which often closes a gap, and then makes its magnetic order unreliable. In that functional the crystal's electrons nearly fill whole bands, so the real one may well be a semiconductor.", "Spin–orbit coupling takes the ground state's density of states at the Fermi level from 0.06 to 0.20 per eV per atom.", "r²SCAN+rVV10 can choose the wrong magnetic order in a metal."]}, "run_times": {"this_property": ["r²SCAN+rVV10 single point with electric field gradients, 2 runs (10 atoms, spin-polarised): 95 s (960 k-points) and 2.1 min (1,800 k-points) on 16 vCPUs (Intel Xeon).", "r²SCAN+rVV10 single point (10 atoms, 432 k-points, spin-polarised): 21 s on 16 vCPUs (AMD EPYC).", "Together these used 65 vCPU-minutes."]}}